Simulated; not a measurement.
{"formula": "EuAl2O(BO3)2", "space_group": "R32", "property": "Mössbauer parameters", "of": {"nucleus": "151Eu"}, "method": {"name": "r²SCAN", "program": "dft", "known_error": "In our tests its isomer shifts missed 26 measured ones by 1.3 mm/s on average, of a range of 14."}, "notes": ["The parameters are for atoms at rest. Velocities are for the γ ray of 21.54 keV. The coupling is eQVzz, for the ground level's tabulated quadrupole moment Q of +903 mb (Stone, IAEA, INDC(NDS)-0833, 2021).", "The isomer shift is against EuF₃, from the density at the nucleus by a straight line that is fitted to the measured shifts of 26 sites. It spreads the shifts of Eu(II) about half as widely again as they are measured. For Eu(III) it has held only in oxides and a fluoride. Beside Cl and Br, r²SCAN left that ion partly divalent, and its shift 4 mm/s too low. We haven't compared this nucleus's calculated couplings with measured ones.", "Spin–orbit coupling is left out, which can move the gradients at and beside Eu. In our tests it moved some heavy elements' by next to nothing, and Bi's in Bi₂Se₃ by over half.", "The gradients are those of the magnetic state, whose order, uneven filling of the orbitals or slight distortion can give a site a gradient or an asymmetry that the structure's symmetry forbids.", "The line was fitted to shifts from −13.6 to +0.8 mm/s, so one outside that range may be further off.", "The remaining notes are on the crystal's structure and ground state.", "r²SCAN can make the volume of a compound of divalent Eu 5% too small.", "r²SCAN puts europium's filled 4f states too high, so the real gap may be much wider than r²SCAN's.", "r²SCAN can choose the wrong magnetic order, or give one to a crystal that really has none."], "caution": "The crystal's structure or ground state is in some doubt; see the notes after the results.", "structure": {"cell": {"a": 4.9, "c": 24.077}, "sites": [["Eu", "3a", 0, 0, 0], ["Al", "6c", 0, 0, 0.4303], ["B", "6c", 0, 0, 0.2653], ["O", "3b", 0, 0, 0.5], ["O", "18f", 0.0295, 0.4201, 0.9342]], "relaxed_in": "r²SCAN", "starting_structure": "a calculated one, made by putting other elements into a structure from the Materials Project or the Crystallography Open Database and relaxing it with the learned potential PET-OMat"}, "values": {"sites": {"Eu": {"isomer_shift_mm_per_s": -14.3, "quadrupole_coupling_mm_per_s": -16.9, "Vzz_1e21_V_per_m2": -13.5, "asymmetry": 0, "Vzz_axis": "along c"}}}, "ground_state": {"method": "r²SCAN", "program": "dft", "energy_above_hull_meV_per_atom": 27, "magnetic_order": "ferromagnetic", "kind_of_order_is_decided_in_this_method": false}, "notes_on_the_results": {"notes": ["No hyperfine field is given, since in our tests at Eu and Gd its contact part was 3 to 8 times the whole measured field.", "The remaining notes are on the crystal's structure and ground state.", "The magnetic order is undecided, since the lowest states are too close to rank with confidence.", "The gap depends on the order: in r²SCAN and on the same k-points, another state, with opposed spins and no net moment, has a gap that is 0.05 eV wider."]}, "run_times": {"this_property": ["r²SCAN single point with electric field gradients (12 atoms, 256 k-points, spin-polarised): 54 s on 4 vCPUs (Intel Xeon)."]}}